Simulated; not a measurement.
{"formula": "Bi5O7(NO3)", "space_group": "P2_1/c", "property": "elastic stiffness", "method": {"name": "r²SCAN, from the stresses under strains of about 1% with the atoms relaxed, at 0 K", "program": "dft", "known_error": "In our tests of r²SCAN on semiconductors and insulators without moments, the bulk modulus was typically 6% from the measured one (167 crystals), and the shear modulus 4%, mostly too high (57)."}, "notes": ["The constants are the independent ones, in Voigt's notation, with x along a and y in the plane of a and b.", "The first three moduli are a polycrystal's, as Hill's means of Reuss's and Voigt's bounds, and they give the sound speeds and the Debye temperature. The hydrostatic bulk modulus is a single crystal's, in the limit of zero pressure. The minimum conductivity is Cahill's estimate of what vibrations alone would carry in the same solid fully disordered, at high temperature, and isn't the crystal's.", "An elastically stable crystal can still have unstable vibrations.", "The values leave out spin–orbit coupling."], "values": {"bulk_modulus_GPa": 35.3, "shear_modulus_GPa": 20.9, "young_modulus_GPa": 52.3, "poisson_ratio": 0.25, "elastically_stable": true, "elastic_constants_GPa": {"C11": 62.1, "C12": 20.3, "C13": 19.5, "C22": 59.5, "C23": 22.4, "C33": 76.4, "C44": 23.4, "C55": 20.0, "C66": 18.6, "C15": 9.6, "C25": 1.4, "C35": -2.1, "C46": -2.0}, "density_g_per_cm3": 7.6, "hydrostatic_bulk_modulus_GPa": 34.8, "bulk_modulus_bounds_GPa": [34.8, 35.8], "shear_modulus_bounds_GPa": [20.3, 21.5], "universal_anisotropy_index": 0.31, "bulk_over_shear_modulus": 1.69, "young_moduli_along_x_y_z_GPa": [48.5, 49.2, 64.3], "linear_compressibilities_along_x_y_z_per_TPa": [11.3, 10.4, 6.99], "longitudinal_sound_speed_km_per_s": 2.88, "transverse_sound_speed_km_per_s": 1.66, "mean_sound_speed_km_per_s": 1.84, "debye_temperature_K": 215, "minimum_lattice_thermal_conductivity_W_per_m_K": 0.53}, "structure": {"cell": {"a": 8.644, "b": 23.362, "c": 5.559, "beta": 108.34}, "sites": [["Bi", "4e", 0.0013, 0.2014, 0.1984], ["Bi", "4e", 0.3018, 0.5613, 0.4132], ["Bi", "4e", 0.3476, 0.6879, 0.905], ["Bi", "4e", 0.3478, 0.189, 0.8778], ["Bi", "4e", 0.3622, 0.0615, 0.4013], ["N", "4e", 0.0035, 0.0741, 0.6867], ["O", "4e", 0.0692, 0.6105, 0.9789], ["O", "4e", 0.0685, 0.5302, 0.7821], ["O", "4e", 0.145, 0.7453, 0.6602], ["O", "4e", 0.1496, 0.083, 0.8171], ["O", "4e", 0.1596, 0.234, 0.6006], ["O", "4e", 0.2525, 0.641, 0.529], ["O", "4e", 0.3986, 0.1455, 0.5705], ["O", "4e", 0.4579, 0.5291, 0.7729], ["O", "4e", 0.4805, 0.7427, 0.7164], ["O", "4e", 0.4877, 0.5968, 0.2937]], "relaxed_in": "r²SCAN", "starting_structure": "a measured one from the Crystallography Open Database"}, "ground_state": {"method": "r²SCAN", "program": "dft", "energy_above_hull_meV_per_atom": 0, "magnetic_order": "none"}, "notes_on_the_results": {"notes": ["The remaining notes are on the crystal's structure and ground state.", "Without spin–orbit coupling, a wide gap in r²SCAN of an oxide of Bi is typically within about 10% of the measured edge of absorption."]}, "run_times": {"this_property": ["r²SCAN relaxation in a fixed cell for the elastic constants, 9 runs (64 atoms, 20 k-points): from 54 s (4 steps) to 3.1 min (11 steps) on 16 vCPUs (AMD EPYC), summing to 22 min."]}}